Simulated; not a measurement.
{"formula": "Yb5Sn3", "space_group": "I4/mcm", "property": "Mössbauer parameters", "of": {"nucleus": "119Sn"}, "method": {"name": "r²SCAN", "program": "dft", "known_error": "In our tests its isomer shifts missed 27 measured ones by 0.12 mm/s on average, and its splittings were typically a quarter off, and too large for tin(II)."}, "notes": ["The parameters are for atoms at rest. Velocities are for the γ ray of 23.87 keV. The splitting has the sign of eQVzz, for the excited level's tabulated quadrupole moment Q of −132 mb (Stone, IAEA, INDC(NDS)-0833, 2021). A site's number counts its element's sites in the structure's order.", "The hyperfine field rests on the calculated magnetic order, leaves out its orbital and dipolar parts, and isn't given as a value. At Sb in Pd₂MnSb it was 15% too large (Phys. Rev. C 13, OSTI 7362589).", "The isomer shift is against CaSnO₃ or SnO₂, from the density at the nucleus by a straight line that is fitted to the measured shifts of 27 sites. How well it ranks similar crystals hasn't been tested.", "Spin–orbit coupling is left out, which can move the gradients at and beside Yb and Sn. In our tests it moved some heavy elements' by next to nothing, and Bi's in Bi₂Se₃ by over half.", "The gradients are those of the magnetic state, whose order, uneven filling of the orbitals or slight distortion can give a site a gradient or an asymmetry that the structure's symmetry forbids.", "The remaining notes are on the crystal's structure and ground state.", "r²SCAN binds trivalent Yb too weakly, by about 0.6 eV for each Yb atom beyond its usual error, and divalent YbCl₂ by 0.4, in our tests against measurement. It also puts Yb's filled 4f levels too high, which narrows the gap of a compound of divalent Yb or closes it."], "caution": "The crystal's structure or ground state is in some doubt; see the notes after the results.", "values": {"sites": {"Sn1": {"isomer_shift_mm_per_s": 1.77, "quadrupole_splitting_mm_per_s": -0.16, "Vzz_1e21_V_per_m2": 1.89, "asymmetry": 0, "Vzz_axis": "along c (towards a neighbouring Yb)", "contact_hyperfine_field_T": null}, "Sn2": {"isomer_shift_mm_per_s": 1.83, "quadrupole_splitting_mm_per_s": -1.61, "Vzz_1e21_V_per_m2": 19.2, "asymmetry": 0.27, "Vzz_axis": "at right angles to c (towards a neighbouring Sn)", "contact_hyperfine_field_T": null}}, "mean_isomer_shift_mm_per_s": 1.81}, "structure": {"cell": {"a": 7.998, "c": 14.762}, "sites": [["Yb", "4c", 0, 0, 0], ["Yb", "16l", 0.1688, 0.6688, 0.148], ["Sn", "4a", 0, 0, 0.25], ["Sn", "8h", 0.3714, 0.8714, 0]], "relaxed_in": "r²SCAN", "starting_structure": "a calculated one from the Materials Project"}, "ground_state": {"method": "r²SCAN", "program": "dft", "energy_above_hull_meV_per_atom": 11, "magnetic_order": "ferrimagnetic", "kind_of_order_is_decided_in_this_method": false}, "notes_on_the_results": {"notes": ["At Sn1 the calculation gives a contact hyperfine field of −7.4 T, counted as positive along the crystal's net spin moment.", "At Sn2 the calculation gives a contact hyperfine field of −1.8 T, counted as positive along the crystal's net spin moment.", "By Löwdin's projections, Sn1's valence shell holds 1.18 s and 3.15 p electrons, of which the p orbital along the axis of Vzz holds 1.03 electrons, and the two across it 1.06 each on average; Sn2's valence shell holds 1.16 s and 3.04 p electrons, of which the p orbital along the axis of Vzz holds 0.83 electrons, and the two across it 1.11 each on average. These counts move charge from anions to cations, so they compare only between sites with like neighbours, and to about 0.03 electron. In our tests such counts followed large changes of a gradient, but not always those of about 10%. In a few test crystals an s electron was worth about +3.6 mm/s of shift, and a p electron −0.4.", "The remaining notes are on the crystal's structure and ground state.", "One structure of this formula that might lie lower, Yb₅Sn₃ (from the Materials Project, space group P6_3/mcm, with 16 atoms in its primitive cell), went uncalculated, so the energy above the hull may be too low.", "The magnetic order is undecided, since the lowest states are too close to rank with confidence. DFT often gives a metal weak moments that the real one lacks, so this one's may not be real.", "Spin–orbit coupling takes the ground state's density of states at the Fermi level from 1.71 to 5.76 per eV per atom. So large a change may come from a sharp peak, and is then unreliable.", "Spin–orbit coupling takes the ground state's largest spin moment from 0.13 to 0.09 μB."]}, "run_times": {"this_property": ["r²SCAN single point with electric field gradients (16 atoms, 432 k-points, spin-polarised): 4.0 min on 32 vCPUs (AMD EPYC).", "r²SCAN single point with electric field gradients, 2 runs (16 atoms, 200 k-points, spin-polarised): 2.5 to 11 min each on 16 vCPUs (AMD EPYC).", "r²SCAN single point (16 atoms, 256 k-points, spin-polarised): 7.2 min on 32 vCPUs (AMD EPYC).", "Together these used 9.7 vCPU-hours."]}}